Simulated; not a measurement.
{"formula": "CuMgGeO4", "space_group": "Imma", "property": "magnetic ordering temperature, exchange couplings and magnons", "method": {"name": "r²SCAN+U (U = 3 eV on Cu) fit to collinear orders' energies, with a classical Monte Carlo", "program": "The DFT code and UppASD 6.0.2", "known_error": "Our tests had too few crystals with such spins to give its error."}, "notes": ["These values belong to the calculated collinear order, which may well not be the real one, and another order would have others.", "The couplings are from the energies of collinear orders, with the relaxed crystal held. 15 runs were made, in cells of up to 28 atoms. The k-meshes have 32 to 72 points.", "Without a U, this fit gave KCuF₃ five times its measured temperature, so with spins on Cu its temperatures may be far too high.", "The model leaves out anisotropy, which can hold a collinear order against a small gain.", "The Curie–Weiss temperature is much rougher than an ordering temperature, and can have the wrong sign where couplings compete.", "A coupling's neighbours are the number of such pairs that an atom of its first site has, on average.", "With the same couplings, quantum spins S would have mean-field and Curie–Weiss temperatures (S + 1)/S times as large as these classical ones.", "With a U the couplings and magnons may still be too strong. Classical spins order too low, which can hide that in the temperature.", "The remaining notes are on the crystal's structure and ground state.", "In our tests on ten oxides and oxychlorides of divalent Cu, the gap in r²SCAN with a U missed measured ones by 0.4 eV on average, and was from 1.0 too narrow to 0.4 too wide.", "r²SCAN+U can choose the wrong magnetic order, or give one to a crystal that really has none."], "caution": "Some of these results are doubtful; see the notes after them.", "values": {"neel_temperature_K": null, "mean_field_temperature_K": null, "curie_weiss_temperature_K": 37, "model_keeps_the_order": false, "magnon_bandwidth_meV": null, "mean_spins_with_what_they_induce_μB": {"Cu": 1.0}, "chief_couplings": [{"pair": "Cu–Cu", "distance_Å": 2.86, "neighbours": 2, "spins": "parallel", "J_meV": 6.3}, {"pair": "Cu–Cu", "distance_Å": 5.29, "neighbours": 4, "spins": "half opposed", "J_meV": -0.01}, {"pair": "Cu–Cu", "distance_Å": 5.72, "neighbours": 2, "spins": "parallel", "J_meV": -1.51}, {"pair": "Cu–Cu", "distance_Å": 5.72, "neighbours": 2, "spins": "opposed", "J_meV": -0.46}, {"pair": "Cu–Cu", "distance_Å": 6.02, "neighbours": 4, "spins": "half opposed", "J_meV": 0.25}, {"pair": "Cu–Cu", "distance_Å": 6.02, "neighbours": 4, "spins": "half opposed", "J_meV": 0.02}, {"pair": "Cu–Cu", "distance_Å": 6.4, "neighbours": 4, "spins": "opposed", "J_meV": -0.02}]}, "structure": {"cell": {"a": 5.713, "b": 5.722, "c": 8.909}, "sites": [["Cu", "4c", 0.25, 0.25, 0.25], ["Mg", "4e", 0, 0.25, 0.6459], ["Ge", "4a", 0, 0, 0], ["O", "8h", 0, 0.0179, 0.2131], ["O", "8i", 0.2235, 0.25, 0.9902]], "relaxed_in": "r²SCAN+U (U = 3 eV on Cu)", "starting_structure": "a calculated one from the Alexandria database"}, "ground_state": {"method": "r²SCAN+U", "program": "dft", "energy_above_hull_meV_per_atom": 49, "magnetic_order": "antiferromagnetic", "kind_of_order_is_decided_in_this_method": false}, "notes_on_the_results": {"notes": ["They are fitted to E = −Σ J e·e over pairs of unit vectors, so a positive J favours parallel spins. There are 7 couplings, out to 6.4 Å, which take in those of longer bonds. The fit misses the energies by 0.01 meV per spin, where those energies span 14 meV per spin.", "All of one atom's couplings add up to: Cu +10.6 meV. In such a sum each counts as positive where it favours this order. In the model, parallel spins lie 0.50 meV per spin above this order, with the structure held.", "Cooled in UppASD, the model ends in a spiral or canted state, 0.06 meV per spin below this order. That gain is 1.2% of the cooled state's energy. In that state the Cu–Cu pairs at 6.02 Å that are opposed in this order have a mean cosine of +0.30, and the Cu–Cu pairs at 6.02 Å that are parallel in this order have a mean cosine of +0.17.", "In a classical Monte Carlo (UppASD) the cooled state orders at 8.7 K, against 41 K in mean field. Since that state isn't the collinear order that was calculated, neither of its temperatures is given as a value.", "The remaining notes are on the crystal's structure and ground state.", "The magnetic order is undecided, since the lowest states are too close to rank with confidence.", "The gap depends on the order: in r²SCAN+U and on the same k-points, another state, with a net moment of 1.0 μB per formula unit, has a gap that is 0.15 eV narrower."]}, "run_times": {"this_property": ["r²SCAN+U single point, 10 runs (28 atoms, 32 k-points, spin-polarised): 11 to 18 s each on 16 vCPUs (AMD EPYC), summing to 2.3 min.", "r²SCAN+U single point, 5 runs (spin-polarised): from 14 s (14 atoms, 72 k-points) to 26 s (28 atoms, 36 k-points) on 4 vCPUs (AMD EPYC), summing to 1.7 min.", "UppASD, classical Heisenberg Monte Carlo temperature scan with the model's ground state (4 spins and 44 couplings per cell, supercells of some thousands of spins): 37 s on 16 vCPUs (AMD EPYC).", "Together these used 54 vCPU-minutes."]}}